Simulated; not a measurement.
{"formula": "MgCdGe2As4", "space_group": "I-4", "property": "point defect", "of": {"defect": "In on Cd's site"}, "method": {"name": "HSE06 supercell at one k-point, with the atoms held where r²SCAN+rVV10 left them after a search in PBEsol, and corrected for its size", "program": "VASP 6.6.1, with our DFT code for the band gap and the permittivities, and pydefect 0.10.1 for the correction", "known_error": "Twenty donors' levels were 0.13 eV from measured ones on average, but the eight deeper than 0.1 eV were 0.3 off and the worst 1.2."}, "notes": ["Charges from +1 to −3 were calculated, in a supercell of 48 atoms whose images lie 10.9 Å apart. There, at one mean-value k-point, away from Γ, VASP relaxed 22 defect structures with PBEsol, and then, with r²SCAN+rVV10, the best at each charge that the defect held. A relaxation stops, often at its first step in the second functional, once it is predicted to gain under 4 meV more in the first or 8 meV in the second, and that gain is counted. One that runs out of steps may have up to 50 meV left. The size correction (after Kumagai and Oba) uses a static permittivity of 13.7 to 13.9 by axis.", "Only the nearest neighbours are listed, so longer bonds may be left out.", "A shallow level's depth isn't the hybrid's own, since the model takes its mass and permittivity from the study in r²SCAN."], "caution": "Some of these results are doubtful; see the notes after them.", "structure": {"cell": {"a": 5.949, "c": 11.142}, "sites": [["Mg", "2a", 0, 0, 0], ["Cd", "2c", 0, 0.5, 0.25], ["Ge", "2b", 0, 0, 0.5], ["Ge", "2d", 0, 0.5, 0.75], ["As", "8g", 0.2232, 0.2532, 0.6232]], "relaxed_in": "r²SCAN+rVV10", "starting_structure": "a calculated one from the Open Quantum Materials Database"}, "values": {"host_band_gap_eV": 1.11, "stable_charges": [1, 0], "transition_levels": [{"charges": "+1/0", "above_valence_band_eV": 1.11, "below_conduction_band_eV": 0.0, "kind": "shallow donor"}]}, "ground_state": {"method": "r²SCAN+rVV10", "program": "our DFT code", "energy_above_hull_meV_per_atom": 6, "magnetic_order": "none"}, "notes_on_the_results": {"notes": ["VASP then ran HSE06 on two of the defect's structures and on the perfect cell, with the atoms held. Those are the states that were stable in r²SCAN or might become so, and the hybrid hasn't tested any other charge. The valence-band top is the perfect cell's highest level, moved by r²SCAN's step from its k-point to the true top, and the gap of 1.1 eV is HSE06's by our DFT code.", "As the Fermi level rises through the gap, the defect's charge goes from +1 to 0. (+1/0) is shallow: no deeper state of its electron was found, and a hydrogen-like model with a calculated band mass of 0.091 free-electron masses binds it by under 0.01 eV. No negative state was found to be stable in the gap.", "Counting from the valence-band top, the study from r²SCAN+rVV10's energies, in the same gap, has (+1/0) shallow, under 0.01 eV from the conduction-band bottom by a hydrogen-like model.", "At a charge of +1, it has 4 As at 2.64 Å, where Cd had 4 As at 2.64 Å.", "At a charge of −3 at least one starting structure didn't settle, or rearranged the whole cell, and is left out.", "The remaining notes are on the crystal's structure and ground state.", "At its size, the gap in r²SCAN+rVV10 is typically 20 to 40% too narrow, by our tests, and can be under half the real one."]}, "run_times": {"this_property": ["Our DFT code, r²SCAN single point, 2 runs (8 atoms): 10 s (4×4×4 k-mesh) and 13 s (200 k-points) on 4 vCPUs.", "Our DFT code, r²SCAN single point with band energies, 3 runs (8 atoms): from 9 s (128 k-points, bands at 3 k-points) to 23 s (128 k-points, bands at 97 k-points) on 4 vCPUs, summing to 45 s.", "Our DFT code, HSE06 single point with band energies (8 atoms, 75 k-points, bands at 2 k-points): 60 s on 16 vCPUs (AMD EPYC).", "Our DFT code, r²SCAN DFPT Γ-point phonons, permittivity and Born charges with their ground state (8 atoms, 200 k-points, further k-points of its own for the field's response): 2.7 min on 16 vCPUs (AMD EPYC).", "pydefect, finite-size charge corrections, 28 runs: 2 to 3 s each on 4 vCPUs, summing to 77 s.", "Its runs, timed or not, include those on the perfect crystal, and the semilocal search for the defect's structures."]}}